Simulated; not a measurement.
{"formula": "Ce3CmV4O16", "space_group": "C222", "property": "magnetic ground state among collinear orders", "method": {"name": "r²SCAN+U (U = 1 eV on Ce and 1 eV on V)", "program": "dft", "known_error": "On oxides and halides of Ce and uranium we have tested it on only two measured magnets, which are too few to give its error."}, "notes": ["The moments are spins alone, and a site's is that within a sphere whose radius is about 0.4 of its atom's shortest bond.", "A label such as Ce1 counts that element's sites, in the structure's order.", "The values with spin–orbit coupling rest on a further run, with no atom moved and the spins started along c. All the others leave it out. A small change in Ce's spin doesn't show that the coupling matters little.", "Nearly all the compounds of Cm from which the hull is built are copies of like elements' compounds, so a missing competing phase is likelier than usual.", "In our tests on UO₂, CeO₂ and CeF₃, the gap in r²SCAN+U was about 1 to 3 eV too narrow (against the measured gaps in Chen and Kaltsoyannis, J. Phys. Chem. C 126, 11426, 2022; Lukens et al., Chemical Science, 2023; and Itoh et al., Journal of Luminescence, 2009)."], "caution": "Some of these results are doubtful; see the notes after them.", "values": {"magnetic_order": "ferromagnetic", "kind_of_order_is_decided_in_this_method": false, "net_moment_μB_per_formula_unit": 10.0, "magnetisation_T": 0.33, "site_moments_μB": {"Ce1": 0.93, "Ce2": 0.93, "Cm": 6.46, "V3": 0.04}, "with_spin_orbit": {"sizes_of_spin_moments_μB": {"Ce": 0.92, "Cm": 6.28}, "net_spin_moment_μB_per_formula_unit": 9.8}, "without_it_on_the_same_k_points": {"sizes_of_spin_moments_μB": {"Ce": 0.93, "Cm": 6.46}, "net_spin_moment_μB_per_formula_unit": 10.0}, "list_of_orders": [{"order": "parallel spins", "energy_meV_per_magnetic_atom": 0}, {"order": "spins opposed in none of the Cm–Cm pairs at 6.14 Å, half of the Ce1–Ce2 pairs at 4.03 Å, none of the Ce2–Cm pairs at 4.02 Å and half of the Ce1–Cm pairs at 6.14 Å", "energy_meV_per_magnetic_atom": 0.2}, {"order": "Ce opposed to Cm (spins opposed in none of the Cm–Cm pairs at 6.14 Å, none of the Ce1–Ce2 pairs at 4.03 Å, all of the Ce2–Cm pairs at 4.02 Å and all of the Ce1–Cm pairs at 6.14 Å)", "energy_meV_per_magnetic_atom": 0.2}, {"order": "spins opposed in all of the Cm–Cm pairs at 6.14 Å, half of the Ce1–Ce2 pairs at 4.03 Å, half of the Ce2–Cm pairs at 4.02 Å and none of the Ce1–Cm pairs at 6.14 Å", "energy_meV_per_magnetic_atom": 0.3}]}, "structure": {"cell": {"a": 6.487, "b": 10.419, "c": 10.426}, "sites": [["Ce", "2a", 0, 0, 0], ["Ce", "4k", 0.25, 0.25, 0.2513], ["Cm", "2c", 0.5, 0, 0.5], ["V", "2b", 0, 0.5, 0], ["V", "2d", 0, 0, 0.5], ["V", "4k", 0.25, 0.25, 0.7469], ["O", "8l", 0.0829, 0.3407, 0.6575], ["O", "8l", 0.0817, 0.161, 0.837], ["O", "8l", 0.1685, 0.4106, 0.0892], ["O", "8l", 0.1694, 0.089, 0.4109]], "relaxed_in": "r²SCAN+U (U = 1 eV on Ce and 1 eV on V)", "starting_structure": "a guess, made by putting other elements into another crystal's structure, with its cell estimated from like compounds, by learned potentials and a fit to DFT's volumes"}, "ground_state": {"method": "r²SCAN+U", "program": "dft", "energy_above_hull_meV_per_atom": 1}, "notes_on_the_results": {"notes": ["By their coarse meshes of k-points, the list's energies can be several meV off.", "The lowest orders that were compared lie within 1 meV per magnetic atom of each other, so in this method the crystal would order only below about 10 K, if at all, unless other pairs of spins couple more strongly.", "The magnetic order is undecided, since the lowest states are too close to rank with confidence. One of them has opposed spins and no net moment, and the values are for another.", "This is the lowest state found from 14 collinear starts. The list's distances and energies, per Ce or Cm atom, are from rougher runs with fewer k-points, on the structure relaxed from parallel spins. With the full k-points, and relaxed only where that promised a gain, the best other state lies 0.2 meV per Ce or Cm atom higher. The gap depends on the order: in r²SCAN+U and on the same k-points, another state, with opposed spins and no net moment, has a gap that is 0.08 eV wider. In the rougher runs, an opposed order at +0.4 meV per Ce or Cm atom has a gap in r²SCAN+U that is 0.14 eV wider than parallel spins'. The list leaves out further states, from +0.3 up.", "The electrons with a U may settle in several states, and this is the lowest that a search found in this cell. The moment on Ce is the spin alone, without the orbital moment, which opposes the spin and is usually larger. A run that starts from free atoms' orbitals, with high parallel spins, ends instead in another insulating state. Before DFT's relaxation, which may have begun from a structure that a learned potential had relaxed, that lies 6 meV per atom above the lowest state that a search of the orbitals finds."]}}